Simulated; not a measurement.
{"property": "how strain changes a hop's barrier", "host": "anatase TiO2", "formula": "TiO2", "defect": "an interstitial Pd", "symbol": "Pd_i", "method": "Plane-wave PAW DFT, in a supercell of 162 sites with one k-point away from Γ, Gaussian smearing of 0.01 eV and no symmetry, at 0 K and without vibrations, dispersion or spin–orbit coupling. The starts are the lowest form and the highest saddle of the lowest path for long-range travel that a search with elastic bands had found in r²SCAN, without strain and with an older build. r²SCAN relaxed the atoms to 0.005 eV/Å without strain, and to 0.01 at each strain of the series. The saddle, to twice those forces, came from a minimum-mode search that tested its curvature and order once but not its ends, and was mostly followed by relaxations across that mode and our own Newton steps along it. HSE06 and PBEsol each moved the atoms again, without strain. Each method has its own lattice and elastic constants, and its cutoff's middle is 570 eV in r²SCAN, 510 eV in HSE06 and 510 eV in PBEsol. Each relaxed cell was searched for lower electronic states. A strained one starts from the unstrained structure and magnetic order, so another form may come lower under strain. Dipoles come from the stress less the perfect supercell's, averaged over the defect's own symmetry. Charged formation energies have Kumagai and Oba's correction, with r²SCAN's static permittivity and its slope in the strain. Their dipoles take the band edge's own slope, in place of the program's estimated offset. A barrier is a plain difference of energies.", "known_error": "This kind missed its check against measurements. The main methods missed five measured migration volumes, all small, by 93% of their mean size on average. Only one was in a host with a gap, germanium, where r²SCAN has the right sign but over twice the size. No saddle's anisotropy was checked. A migration volume can depend on the supercell's size, mostly in oxides and Ge. In r²SCAN a larger supercell changed 13 of 77 migration volumes by over 10% and 0.5 Å³, with a median of 19% among those. Ten of them were among the 32 in oxides, and two among the five in Ge.", "definitions": "Strain and stress are positive in tension. The conventional cell's a lies along x and its b in the plane of x and y, and tensors are listed as xx, yy, zz, yz, xz and xy. The elastic dipole is minus the formation energy's slope in the strain, with the atoms' chemical potentials fixed. The relaxation volume is that energy's slope in the pressure, where 1 Å³ is 6.24 meV/GPa. It's the crystal's change of volume at a fixed number of sites. An atom's listed neighbours are only its nearest, and may leave out bonds that are over about a tenth longer. A charged defect's values depend on where its electrons go, and have the Fermi level tied to the valence band's top unless they name the conduction band. Where a strain splits either edge, dipoles and slopes take its mean. The barrier is the saddle's energy over the lowest form's, which needn't lie beside it, and leaves out the defect's formation. The migration dipole is the saddle's less the mean over the lowest form's orientations, and a positive migration volume means that pressure raises the barrier. Under biaxial strain the crystal is a film on the named plane with a free face, and under uniaxial stress a bar along the named direction with free sides, both by linear elasticity. Slopes are for the printed orientation under each equivalent plane or direction. The series takes at each sign the one that lowers the energy most, as if the defect could turn, and does so for the form and the saddle separately, so it gives the easiest copy of this hop, which needn't be enough for long-range travel. The barrier's slopes hold only while a strain splits the lowest form's orientations by less than kT.", "notes": ["This host's static permittivity grows quickly under tension, and its inverse is extrapolated linearly, so charged states' values there are less sure.", "This charge needn't be the stable one at a given Fermi level."], "host_crystal": {"space_group": "I4_1/amd", "a_b_c_Å": {"r²SCAN": [3.777, 3.777, 9.581], "HSE06": [3.759, 3.759, 9.586], "PBEsol": [3.77, 3.77, 9.553]}, "volume_per_atom_Å3": {"r²SCAN": 11.39, "HSE06": 11.29, "PBEsol": 11.31}, "bulk_modulus_GPa": {"r²SCAN": 189, "HSE06": 201, "PBEsol": 181}, "elastic_constants_in_r²SCAN_GPa": {"C11": 363, "C12": 159, "C13": 152, "C33": 209, "C44": 51, "C66": 65}, "band_gap_eV": {"r²SCAN": 2.52, "HSE06": 3.71, "PBEsol": 2.1}, "gap_under_pressure_meV_per_GPa": {"r²SCAN": -3.4, "HSE06": -1.3, "PBEsol": -7.5}}, "lowest_form": {"charge": 2, "net_spin_μB": 0, "structure_in_r²SCAN": {"point_group_within_0.1_Å": "-42m", "in_words": "One Pd lies between the sites, with 4 O at 2.01 Å and 4 Ti at 2.84 Å.", "nearest_atoms_Å": ["Pd 0.00 0.00 0.00", "O 1.99 0.00 0.27", "O 0.00 -1.99 -0.27", "O -1.99 0.00 0.27", "O 0.00 1.99 -0.27", "Ti 2.00 2.01 0.01", "Ti 2.01 -2.01 0.00", "Ti -2.01 -2.00 0.00", "Ti -2.01 2.01 0.00"]}, "Bader_charges_and_volumes_in_r²SCAN": "Pd +0.83 e and 14.1 Å³; the perfect host's O -1.19 e and 13.6 Å³; the perfect host's Ti +2.37 e and 6.9 Å³", "elastic_dipole_eV": {"r²SCAN": [14.2, 14.2, 10.5, 0.0, 0.0, 0.0], "HSE06": [14.7, 14.7, 10.4, 0.0, 0.0, 0.0], "PBEsol": [13.1, 13.1, 10.1, 0.0, 0.0, 0.0]}, "relaxation_volume_Å3": {"r²SCAN": 10.0, "HSE06": 9.6, "PBEsol": 9.7}, "relaxation_volume_with_the_Fermi_level_at_the_conduction_band_Å3": {"r²SCAN": 8.9, "HSE06": 9.2, "PBEsol": 7.3}}, "saddle": {"charge": 2, "net_spin_μB": 0, "structure_in_r²SCAN": {"point_group_within_0.1_Å": "1", "in_words": "One Pd lies between the sites, with 4 O at 1.93 to 2.18 Å and 4 Ti at 2.63 to 2.70 Å.", "nearest_atoms_Å": ["Pd 0.00 0.00 0.00", "O 0.01 -1.24 1.48", "O 0.01 0.80 -1.80", "O 1.91 0.57 0.60", "O -2.00 0.59 0.62", "Ti 2.05 0.67 -1.50", "Ti -2.05 0.69 -1.49", "Ti -2.05 -1.35 1.09", "Ti 2.06 -1.38 1.07"]}, "Bader_charges_and_volumes_in_r²SCAN": "Pd +0.90 e and 13.3 Å³", "elastic_dipole_eV": {"r²SCAN": [23.7, 10.8, 15.4, -0.2, -1.5, -0.8], "HSE06": [24.5, 10.9, 15.4, -0.2, -1.7, -0.9], "PBEsol": [21.7, 10.8, 14.9, -0.1, -1.4, -0.8]}, "relaxation_volume_Å3": {"r²SCAN": 13.6, "HSE06": 13.0, "PBEsol": 13.5}, "relaxation_volume_with_the_Fermi_level_at_the_conduction_band_Å3": {"r²SCAN": 12.5, "HSE06": 12.6, "PBEsol": 11.1}}, "hop": {"largest_moves_between_its_ends": "Pd by (0.0, -0.9, -1.2) Å", "barrier_eV": {"r²SCAN": 1.38, "HSE06": 1.46, "PBEsol": 1.27}, "migration_dipole_eV": {"r²SCAN": [9.5, -3.4, 5.0, -0.2, -1.5, -0.8], "HSE06": [9.9, -3.7, 5.0, -0.2, -1.7, -0.9], "PBEsol": [8.6, -2.3, 4.8, -0.1, -1.4, -0.8]}, "migration_volume_Å3": {"r²SCAN": 3.6, "HSE06": 3.4, "PBEsol": 3.8}, "slopes_of_the_barrier": {"meV_per_%_of_biaxial_strain": {"(0 0 1)": {"r²SCAN": 11, "HSE06": 8, "PBEsol": 11}}, "meV_per_%_of_strain_under_uniaxial_stress": {"[1 0 0]": {"r²SCAN": -72, "HSE06": -79, "PBEsol": -59}, "[0 1 0]": {"r²SCAN": 81, "HSE06": 85, "PBEsol": 68}}}, "classical_rates_with_an_assumed_prefactor_of_1e13_per_s": {"at_400_°C": {"log10_of_hops_per_s": {"r²SCAN": 2.7, "HSE06": 2.1, "PBEsol": 3.5}, "factor_at_1_GPa_of_pressure": {"r²SCAN": 0.68, "HSE06": 0.69, "PBEsol": 0.66}, "range_of_the_methods_in_decades": 1.4}}}, "agreement_of_the_methods": "Each of the defect's volumes and slopes has 3 methods. Of the 8 that aren't close to zero, they agree on every sign, and their range is a median 16% of the largest size.", "series_in_r²SCAN": {"hydrostatic_pressure": {"volume_change_%": [-1.5, 0.0, 1.5], "pressure_GPa": [2.9, 0.0, -2.78], "lowest_form": {"mean_distance_from_Pd_to_its_4_nearest_O_Å": [2.004, 2.006, 2.008]}, "saddle": {"mean_distance_from_Pd_to_its_3_nearest_O_Å": [1.99, 1.994, 1.999]}, "barrier_eV": [1.443, 1.378, 1.315]}, "biaxial_strain_on_(0 0 1)": {"strain_%": [-2.0, -1.0, 0.0, 1.0, 2.0], "stress_GPa": [-5.89, -2.97, 0.0, 3.04, 6.17], "volume_change_per_unit_strain": 0.54, "lowest_form": {"mean_distance_from_Pd_to_its_4_nearest_O_Å": [2.0, 2.003, 2.006, 2.01, 2.014]}, "saddle": {"mean_distance_from_Pd_to_its_3_nearest_O_Å": [1.992, 1.993, 1.994, 1.996, 1.997]}, "barrier_eV": [1.33, 1.361, 1.378, 1.382, 1.369]}, "uniaxial_stress_along_[1 0 0]_unless_another_is_named": {"strain_%": [-1.0, 0.0, 1.0], "stress_GPa": [-2.46, 0.0, 2.42], "volume_change_per_unit_strain": 0.22, "lowest_form": {"mean_distance_from_Pd_to_its_4_nearest_O_Å": [2.005, 2.006, 2.008]}, "saddle": {"direction": ["[0 1 0]", null, "[1 0 0]"], "mean_distance_from_Pd_to_its_3_nearest_O_Å": [1.996, 1.994, 1.997]}, "barrier_eV": [1.296, 1.378, 1.307]}}, "run_times": ["r²SCAN relaxation and search for lower states of the perfect supercell, in the DFT code (162 atoms): 199 s on 8 vCPUs (AMD EPYC).", "r²SCAN relaxation and search for lower states, in the DFT code (163 atoms): 496 s on 8 vCPUs (AMD EPYC 9755).", "r²SCAN relaxations and searches for lower states under strain of the perfect supercell, in the DFT code, 4 runs (162 atoms): 384 to 749 s each on 8 vCPUs (AMD EPYC).", "r²SCAN relaxations and searches for lower states under strain, in the DFT code (163 atoms): 3,204 s on 8 vCPUs (AMD EPYC 9755).", "r²SCAN saddle search and search for lower states, in the DFT code (163 atoms): 2,094 s on 8 vCPUs (AMD EPYC 9755).", "r²SCAN saddle searches and searches for lower states under strain, in the DFT code (163 atoms): 5,710 s on 8 vCPUs (AMD EPYC 9755).", "HSE06 relaxation and search for lower states of the perfect supercell, in the DFT code (162 atoms): 39 s on one H200.", "HSE06 relaxation and search for lower states, in the DFT code (163 atoms): 38 s on one H100.", "HSE06 saddle search and search for lower states, in the DFT code (163 atoms): 53 s on one H100.", "PBEsol relaxation and search for lower states of the perfect supercell, in the DFT code (162 atoms): 100 s on 8 vCPUs (AMD EPYC).", "PBEsol relaxation and search for lower states, in the DFT code (163 atoms): 196 s on 8 vCPUs (AMD EPYC 9755).", "PBEsol saddle search and search for lower states, in the DFT code (163 atoms): 207 s on 8 vCPUs (AMD EPYC 9755)."]}